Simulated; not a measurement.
{"formula": "Y3VO5(OH)3", "space_group": "P2_1/m", "property": "orbital make-up of the electronic states", "method": {"name": "r²SCAN+U (U = 1 eV on V), with Löwdin's projections of the states", "program": "our DFT code", "known_error": "In our tests on eleven compounds of Cr to Ni, VASP's U, which acts on other orbitals than our DFT code's, gave the d states 1 to 9 points more of the valence edge, in one made the lowest empty state another band's, and moved the d states' centre up by up to 0.4 eV and the anion's p down by up to 0.6 in the five where those were compared, while another choice of orbitals often changes a share by 10 to 60% of itself."}, "notes": ["Our DFT code projects the states on free atoms' orbitals, made orthogonal by Löwdin's method, and our own script averages over energy, so counts and shares are approximate.", "A shell's centre is the mean energy of the middle 80% of its filled states, over all its element's atoms, and its marks are the means around their 10% and 90% points. Its count includes its share of the bonds, so a formally empty shell has one too.", "What a shell has below the lowest energy that is counted, as in the 2s bands of N, O and F, is left out, so its count can be short.", "Energies are from the valence-band top, and states are counted down to −12 eV. A shell may have gaps between its marks, so its centre is a mean and needn't be a level. Weight in a distant band can pull a mark far out, and the centre too.", "The U lowers the filled states of the shell that it acts on and raises the empty ones, so these figures depend on its size.", "The shares of the highest filled and the lowest empty state are means over any states that are degenerate with them. Those within 0.3 eV can differ, since a flatter band nearby can outweigh that state.", "The rest of the states lies in shells that aren't named, such as most elements' outer s, or in no orbital, as between the atoms. Most metals' empty p shells aren't projected on, so their neighbours' counts and shares take in part of that weight.", "The d shell of Y is wide enough to take in part of the neighbours' states, so its weight in the filled states can be too high.", "The remaining notes are on the crystal's structure and ground state.", "r²SCAN+U can choose the wrong magnetic order, or give one to a crystal that really has none.", "A U can give moments to a compound with one d electron that really has none, as it does the metal SrVO₃, and VO₂, whose ions really pair."], "caution": "The crystal's structure or ground state is in some doubt; see the notes after the results.", "structure": {"cell": {"a": 5.538, "b": 10.292, "c": 5.908, "beta": 105.21}, "sites": [["Y", "2e", 0.229, 0.25, 0.2035], ["Y", "4f", 0.3145, 0.0394, 0.6949], ["V", "2e", 0.8125, 0.25, 0.5399], ["O", "2e", 0.4309, 0.25, 0.894], ["O", "2e", 0.9309, 0.25, 0.8361], ["O", "4f", 0.004, 0.6251, 0.5971], ["O", "4f", 0.2715, 0.02, 0.0639], ["O", "4f", 0.4589, 0.6303, 0.5395], ["H", "2e", 0.6104, 0.25, 0.9139], ["H", "4f", 0.1569, 0.5451, 0.0907]], "relaxed_in": "r²SCAN+U (U = 1 eV on V)", "starting_structure": "a calculated one from the Materials Project"}, "values": {"filled_shells": {"Y 4d": {"electrons_per_atom": 1.1, "centre_eV": -4.37, "lower_mark_eV": -6.5, "upper_mark_eV": -2.8}, "V 3d": {"electrons_per_atom": 3.0, "centre_eV": -3.75, "lower_mark_eV": -5.5, "upper_mark_eV": -0.1}, "O 2p": {"electrons_per_atom": 4.9, "centre_eV": -3.96, "lower_mark_eV": -6.4, "upper_mark_eV": -2.5}, "H 1s": {"electrons_per_atom": 0.3, "centre_eV": -7.31, "lower_mark_eV": -7.7, "upper_mark_eV": -5.9}}, "shares_within_0.3_eV_of_the_valence_band_top_percent": {"V 3d": 73, "O 2p": 22, "Y 4d": 3, "the rest": 2}, "shares_within_0.3_eV_of_the_conduction_band_bottom_percent": {"V 3d": 69, "O 2p": 21, "Y 4d": 6, "the rest": 3}, "shares_of_the_highest_filled_state_percent": {"V 3d": 71, "O 2p": 24, "Y 4d": 3, "the rest": 1}, "shares_of_the_lowest_empty_state_percent": {"V 3d": 70, "O 2p": 16, "Y 4d": 9, "H 1s": 1, "the rest": 4}, "other_spins_edge_below_the_valence_band_top_eV": 1.92, "other_spins_edge_above_the_conduction_band_bottom_eV": 0.67, "top_and_bottom_have_opposite_spins": false}, "ground_state": {"method": "r²SCAN+U", "program": "our DFT code", "energy_above_hull_meV_per_atom": 0, "magnetic_order": "ferromagnetic", "kind_of_order_is_decided_in_this_method": false}, "notes_on_the_results": {"notes": ["The remaining notes are on the crystal's structure and ground state.", "The magnetic order is undecided, since the lowest states are too close to rank with confidence.", "The gap depends on the order: in r²SCAN+U and on the same k-points, another state, with opposed spins and no net moment, has a gap that is 0.07 eV wider.", "The electrons with a U may settle in several states, and this is the lowest that a search found in this cell."]}, "run_times": {"this_property": ["Our DFT code, r²SCAN+U single point with density of states (30 atoms, 75 k-points, 660-point k-mesh for the density of states, spin-polarised): 1.8 min on 16 vCPUs (AMD EPYC)."]}}